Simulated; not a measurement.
{"series": "A free film of polar orthorhombic (Pca2₁) ZrO2 with (101) faces, 8 layers of cations thick, at its crystal's own lattice, with n × (O replaced by NH) on each face of the cell", "what_changes": "the number n", "about": "These values are gathered from the members' own records, and the series may have further members that aren't given here. A pair of members is compared in the methods that have both. The methods disagree on it if two put it in opposite orders, each by more than any stated margin, and it's otherwise too close to tell if one is within that margin. Signs are counted likewise. A percentage is null where the mean size is within the margin. Agreement between methods doesn't show that they're right.", "quantities": [{"quantity": "the film's energy over the compound's usual crystal, against free NH3 and H2O at 0 K, in meV per cation", "methods_and_checks": ["Single points, in VASP unless another code is named, on r²SCAN+rVV10 structures that the learned potential PET-MAD searched, at 0 K with static nuclei. One-shot HSE06 is HSE06's energy and levels on r²SCAN+rVV10's orbitals, without self-consistency. It hasn't been checked against measurements. A search with twice the effort, from another seed, found a lower form, by over 0.02 J/m², in 3 of 34 films with an ending or moved ions that keep their phase. The largest gain was 0.09 J/m², or 8% of their mean surface energy. The records give the forms so found, but a film with no such start may have missed as much."], "members": [{"member": "n = 1", "note": "A film that we count as having left this phase is 0.14 J/m² lower in r²SCAN+rVV10. Its faces have over 11 μC/cm² of uncancelled charge. Any faces with which it leaves its phase are passed over, so its faces needn't be those that it has at other thicknesses. The bare film that its change counts from is only metastable, 0.24 J/m² over one that has left the phase, in r²SCAN+rVV10.", "r²SCAN+rVV10": 773.7, "r²SCAN": 722.9, "PBEsol": 671.9, "LDA": 723.2, "one-shot HSE06": 684.4, "HSE06": 684.3}, {"member": "n = 3", "note": "A film that we count as having left this phase is 0.19 J/m² lower in r²SCAN+rVV10. Its faces have over 11 μC/cm² of uncancelled charge. Any faces with which it leaves its phase are passed over, so its faces needn't be those that it has at other thicknesses. The bare film that its change counts from is only metastable, 0.24 J/m² over one that has left the phase, in r²SCAN+rVV10.", "r²SCAN+rVV10": 1017.6, "r²SCAN": 967.6, "PBEsol": 899.4, "LDA": 967.3, "one-shot HSE06": 904.8, "HSE06": 905.7}], "agreement": {"margin": 3.0, "all methods": {"on_each_member's_sign": {"agree": 2, "disagree": 0}, "on_each_pair's_order": {"agree": 1, "disagree": 0}}, "r²SCAN against r²SCAN+rVV10": {"on_each_member's_sign": {"agree": 2, "disagree": 0}, "on_each_pair's_order": {"agree": 1, "disagree": 0}, "mean_difference": -50.4, "mean_absolute_difference_as_percent_of_the_mean_size": 5.6, "mean_absolute_difference_in_changes_between_members_as_percent_of_their_mean_size": 0.3}, "PBEsol against r²SCAN+rVV10": {"on_each_member's_sign": {"agree": 2, "disagree": 0}, "on_each_pair's_order": {"agree": 1, "disagree": 0}, "mean_difference": -110.0, "mean_absolute_difference_as_percent_of_the_mean_size": 12.3, "mean_absolute_difference_in_changes_between_members_as_percent_of_their_mean_size": 6.7}, "LDA against r²SCAN+rVV10": {"on_each_member's_sign": {"agree": 2, "disagree": 0}, "on_each_pair's_order": {"agree": 1, "disagree": 0}, "mean_difference": -50.4, "mean_absolute_difference_as_percent_of_the_mean_size": 5.6, "mean_absolute_difference_in_changes_between_members_as_percent_of_their_mean_size": 0.1}, "one-shot HSE06 against r²SCAN+rVV10": {"on_each_member's_sign": {"agree": 2, "disagree": 0}, "on_each_pair's_order": {"agree": 1, "disagree": 0}, "mean_difference": -101.0, "mean_absolute_difference_as_percent_of_the_mean_size": 11.3, "mean_absolute_difference_in_changes_between_members_as_percent_of_their_mean_size": 9.6}, "HSE06 against r²SCAN+rVV10": {"on_each_member's_sign": {"agree": 2, "disagree": 0}, "on_each_pair's_order": {"agree": 1, "disagree": 0}, "mean_difference": -101.0, "mean_absolute_difference_as_percent_of_the_mean_size": 11.2, "mean_absolute_difference_in_changes_between_members_as_percent_of_their_mean_size": 9.2}}}, {"quantity": "the film's gap, in eV", "methods_and_checks": ["Single points, in VASP unless another code is named, on r²SCAN+rVV10 structures that the learned potential PET-MAD searched, at 0 K with static nuclei. One-shot HSE06 is HSE06's energy and levels on r²SCAN+rVV10's orbitals, without self-consistency. The crystals' ionisation energies in HSE06, one-shot or self-consistent, against 9 from photoemission on oxides and GaN: 7% off on average (our mark is 10%), and 3 are too large in size; the changes between them are 71% off (mark 50%), and 24 of 27 go the right way. This missed our marks. A search with twice the effort, from another seed, found a lower form, by over 0.02 J/m², in 3 of 34 films with an ending or moved ions that keep their phase. The largest gain was 0.09 J/m², or 8% of their mean surface energy. The records give the forms so found, but a film with no such start may have missed as much. With hydrogen on the faces, the levels depend on which of several nearly tied arrangements is lowest. In 33 of our first 94 watered films with several forms, those within 0.1 eV of each other differed by over 0.5 eV in the vacuum's step, and by up to 1.9 eV, or 30% of an ionisation energy. One-shot gaps are wider than self-consistent ones by 10% in TiO2, 32% in CeO2, and within 5% of them in our other compounds that had both."], "members": [{"member": "n = 1", "note": "A film that we count as having left this phase is 0.14 J/m² lower in r²SCAN+rVV10. Its faces have over 11 μC/cm² of uncancelled charge. Any faces with which it leaves its phase are passed over, so its faces needn't be those that it has at other thicknesses. The bare film that its change counts from is only metastable, 0.24 J/m² over one that has left the phase, in r²SCAN+rVV10.", "r²SCAN+rVV10": 2.77, "one-shot HSE06": 3.9, "HSE06": 3.7}, {"member": "n = 3", "note": "A film that we count as having left this phase is 0.19 J/m² lower in r²SCAN+rVV10. Its faces have over 11 μC/cm² of uncancelled charge. Any faces with which it leaves its phase are passed over, so its faces needn't be those that it has at other thicknesses. The bare film that its change counts from is only metastable, 0.24 J/m² over one that has left the phase, in r²SCAN+rVV10.", "r²SCAN+rVV10": 2.73, "one-shot HSE06": 3.81, "HSE06": 3.55}], "agreement": {"margin": 0.05, "all methods": {"on_each_member's_sign": {"agree": 2, "disagree": 0}, "on_each_pair's_order": {"agree": 0, "disagree": 0, "too_close_to_tell": 1}}, "one-shot HSE06 against r²SCAN+rVV10": {"on_each_member's_sign": {"agree": 2, "disagree": 0}, "on_each_pair's_order": {"agree": 0, "disagree": 0, "too_close_to_tell": 1}, "mean_difference": 1.1, "mean_absolute_difference_as_percent_of_the_mean_size": 40.2, "mean_absolute_difference_in_changes_between_members_as_percent_of_their_mean_size": null}, "HSE06 against r²SCAN+rVV10": {"on_each_member's_sign": {"agree": 2, "disagree": 0}, "on_each_pair's_order": {"agree": 0, "disagree": 0, "too_close_to_tell": 1}, "mean_difference": 0.875, "mean_absolute_difference_as_percent_of_the_mean_size": 31.8, "mean_absolute_difference_in_changes_between_members_as_percent_of_their_mean_size": null}}}, {"quantity": "the energy of the change from the bare film, against free NH3 and H2O at 0 K, in eV for each (O replaced by NH)", "methods_and_checks": ["Single points, in VASP unless another code is named, on r²SCAN+rVV10 structures that the learned potential PET-MAD searched, at 0 K with static nuclei. One-shot HSE06 is HSE06's energy and levels on r²SCAN+rVV10's orbitals, without self-consistency. It hasn't been checked against measurements. A search with twice the effort, from another seed, found a lower form, by over 0.02 J/m², in 3 of 34 films with an ending or moved ions that keep their phase. The largest gain was 0.09 J/m², or 8% of their mean surface energy. The records give the forms so found, but a film with no such start may have missed as much."], "members": [{"member": "n = 1", "note": "A film that we count as having left this phase is 0.14 J/m² lower in r²SCAN+rVV10. Its faces have over 11 μC/cm² of uncancelled charge. Any faces with which it leaves its phase are passed over, so its faces needn't be those that it has at other thicknesses. The bare film that its change counts from is only metastable, 0.24 J/m² over one that has left the phase, in r²SCAN+rVV10.", "r²SCAN+rVV10": 0.951, "r²SCAN": 0.983, "PBEsol": 0.829, "LDA": 0.784, "one-shot HSE06": 0.856, "HSE06": 0.858}, {"member": "n = 3", "note": "A film that we count as having left this phase is 0.19 J/m² lower in r²SCAN+rVV10. Its faces have over 11 μC/cm² of uncancelled charge. Any faces with which it leaves its phase are passed over, so its faces needn't be those that it has at other thicknesses. The bare film that its change counts from is only metastable, 0.24 J/m² over one that has left the phase, in r²SCAN+rVV10.", "r²SCAN+rVV10": 0.968, "r²SCAN": 0.98, "PBEsol": 0.883, "LDA": 0.912, "one-shot HSE06": 0.873, "HSE06": 0.876}], "agreement": {"margin": 0.03, "all methods": {"on_each_member's_sign": {"agree": 2, "disagree": 0}, "on_each_pair's_order": {"agree": 0, "disagree": 0, "too_close_to_tell": 1}}, "r²SCAN against r²SCAN+rVV10": {"on_each_member's_sign": {"agree": 2, "disagree": 0}, "on_each_pair's_order": {"agree": 0, "disagree": 0, "too_close_to_tell": 1}, "mean_difference": 0.022, "mean_absolute_difference_as_percent_of_the_mean_size": 2.3, "mean_absolute_difference_in_changes_between_members_as_percent_of_their_mean_size": null}, "PBEsol against r²SCAN+rVV10": {"on_each_member's_sign": {"agree": 2, "disagree": 0}, "on_each_pair's_order": {"agree": 0, "disagree": 0, "too_close_to_tell": 1}, "mean_difference": -0.103, "mean_absolute_difference_as_percent_of_the_mean_size": 10.8, "mean_absolute_difference_in_changes_between_members_as_percent_of_their_mean_size": null}, "LDA against r²SCAN+rVV10": {"on_each_member's_sign": {"agree": 2, "disagree": 0}, "on_each_pair's_order": {"agree": 0, "disagree": 0, "too_close_to_tell": 1}, "mean_difference": -0.111, "mean_absolute_difference_as_percent_of_the_mean_size": 11.6, "mean_absolute_difference_in_changes_between_members_as_percent_of_their_mean_size": null}, "one-shot HSE06 against r²SCAN+rVV10": {"on_each_member's_sign": {"agree": 2, "disagree": 0}, "on_each_pair's_order": {"agree": 0, "disagree": 0, "too_close_to_tell": 1}, "mean_difference": -0.095, "mean_absolute_difference_as_percent_of_the_mean_size": 9.9, "mean_absolute_difference_in_changes_between_members_as_percent_of_their_mean_size": null}, "HSE06 against r²SCAN+rVV10": {"on_each_member's_sign": {"agree": 2, "disagree": 0}, "on_each_pair's_order": {"agree": 0, "disagree": 0, "too_close_to_tell": 1}, "mean_difference": -0.0925, "mean_absolute_difference_as_percent_of_the_mean_size": 9.6, "mean_absolute_difference_in_changes_between_members_as_percent_of_their_mean_size": null}}}, {"quantity": "the vacuum's level beside the polarisation's negative face, over that beside its positive one, in eV", "methods_and_checks": ["Single points, in VASP unless another code is named, on r²SCAN+rVV10 structures that the learned potential PET-MAD searched, at 0 K with static nuclei. One-shot HSE06 is HSE06's energy and levels on r²SCAN+rVV10's orbitals, without self-consistency. It hasn't been checked against measurements. A search with twice the effort, from another seed, found a lower form, by over 0.02 J/m², in 3 of 34 films with an ending or moved ions that keep their phase. The largest gain was 0.09 J/m², or 8% of their mean surface energy. The records give the forms so found, but a film with no such start may have missed as much. With hydrogen on the faces, the levels depend on which of several nearly tied arrangements is lowest. In 33 of our first 94 watered films with several forms, those within 0.1 eV of each other differed by over 0.5 eV in the vacuum's step, and by up to 1.9 eV, or 30% of an ionisation energy."], "members": [{"member": "n = 1", "note": "A film that we count as having left this phase is 0.14 J/m² lower in r²SCAN+rVV10. Its faces have over 11 μC/cm² of uncancelled charge. Any faces with which it leaves its phase are passed over, so its faces needn't be those that it has at other thicknesses. The bare film that its change counts from is only metastable, 0.24 J/m² over one that has left the phase, in r²SCAN+rVV10.", "r²SCAN+rVV10": 1.6, "r²SCAN": 1.61, "PBEsol": 1.49, "LDA": 1.52}, {"member": "n = 3", "note": "A film that we count as having left this phase is 0.19 J/m² lower in r²SCAN+rVV10. Its faces have over 11 μC/cm² of uncancelled charge. Any faces with which it leaves its phase are passed over, so its faces needn't be those that it has at other thicknesses. The bare film that its change counts from is only metastable, 0.24 J/m² over one that has left the phase, in r²SCAN+rVV10.", "r²SCAN+rVV10": 1.54, "r²SCAN": 1.55, "PBEsol": 1.39, "LDA": 1.37}], "agreement": {"margin": 0.05, "all methods": {"on_each_member's_sign": {"agree": 2, "disagree": 0}, "on_each_pair's_order": {"agree": 1, "disagree": 0}}, "r²SCAN against r²SCAN+rVV10": {"on_each_member's_sign": {"agree": 2, "disagree": 0}, "on_each_pair's_order": {"agree": 1, "disagree": 0}, "mean_difference": 0.01, "mean_absolute_difference_as_percent_of_the_mean_size": 0.6, "mean_absolute_difference_in_changes_between_members_as_percent_of_their_mean_size": 0.0}, "PBEsol against r²SCAN+rVV10": {"on_each_member's_sign": {"agree": 2, "disagree": 0}, "on_each_pair's_order": {"agree": 1, "disagree": 0}, "mean_difference": -0.13, "mean_absolute_difference_as_percent_of_the_mean_size": 8.3, "mean_absolute_difference_in_changes_between_members_as_percent_of_their_mean_size": 66.7}, "LDA against r²SCAN+rVV10": {"on_each_member's_sign": {"agree": 2, "disagree": 0}, "on_each_pair's_order": {"agree": 1, "disagree": 0}, "mean_difference": -0.125, "mean_absolute_difference_as_percent_of_the_mean_size": 8.0, "mean_absolute_difference_in_changes_between_members_as_percent_of_their_mean_size": 150.0}}}, {"quantity": "the polar shift in the film's middle, as a percentage of the crystal's", "methods_and_checks": ["Single points, in VASP unless another code is named, on r²SCAN+rVV10 structures that the learned potential PET-MAD searched, at 0 K with static nuclei. One-shot HSE06 is HSE06's energy and levels on r²SCAN+rVV10's orbitals, without self-consistency. It hasn't been checked against measurements. A search with twice the effort, from another seed, found a lower form, by over 0.02 J/m², in 3 of 34 films with an ending or moved ions that keep their phase. The largest gain was 0.09 J/m², or 8% of their mean surface energy. The records give the forms so found, but a film with no such start may have missed as much. With hydrogen on the faces, the levels depend on which of several nearly tied arrangements is lowest. In 33 of our first 94 watered films with several forms, those within 0.1 eV of each other differed by over 0.5 eV in the vacuum's step, and by up to 1.9 eV, or 30% of an ionisation energy."], "members": [{"member": "n = 1", "note": "A film that we count as having left this phase is 0.14 J/m² lower in r²SCAN+rVV10. Its faces have over 11 μC/cm² of uncancelled charge. Any faces with which it leaves its phase are passed over, so its faces needn't be those that it has at other thicknesses. The bare film that its change counts from is only metastable, 0.24 J/m² over one that has left the phase, in r²SCAN+rVV10.", "r²SCAN+rVV10": 54.0}, {"member": "n = 3", "note": "A film that we count as having left this phase is 0.19 J/m² lower in r²SCAN+rVV10. Its faces have over 11 μC/cm² of uncancelled charge. Any faces with which it leaves its phase are passed over, so its faces needn't be those that it has at other thicknesses. The bare film that its change counts from is only metastable, 0.24 J/m² over one that has left the phase, in r²SCAN+rVV10.", "r²SCAN+rVV10": 37.0}]}]}